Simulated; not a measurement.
{"series": "The ions of Ni(dmap)X, in the gas", "what_changes": "the ligand X", "about": "These values are gathered from the members' own records, and the series may have further members that aren't given here. A pair of members is compared in the methods that have both. The methods disagree on it if two put it in opposite orders, each by more than any stated margin, and it's otherwise too close to tell if one is within that margin. Signs are counted likewise. A percentage is null where the mean size is within the margin. Agreement between methods doesn't show that they're right.", "quantities": [{"quantity": "the vertical ionisation energy, in eV", "methods_and_checks": ["Single points in PySCF, in a triple-zeta basis with diffuse functions (quadruple zeta for CCSD(T)), on ωB97X-D3(BJ) structures, with a shared spin–orbit shift and, unless the value is vertical, zero-point energy. A member may never have been made. The check that follows covers only the members that are marked as within it. On 24 measured vertical ionisation energies of transition metals' compounds (d⁰ and d¹⁰ halides and oxides, metallocenes and two carbonyls), ωB97M-V is off by a mean of 0.22 eV (2.3%), which passes the limit of 5% that was set beforehand, as do its trends."], "members": [{"member": "NiH(dmap) (X = H)", "note": "In ωB97M-V, NiH(dmap)⁺ at the neutral's structure is a mixture of spins (⟨S²⟩ is 1.02, against 0.75 for a pure doublet), and no energy is corrected for that.", "ωB97M-V": 8.52, "PBE0-D3(BJ)": 8.26, "r²SCAN-D4": 7.82, "B2GP-PLYP-D3(BJ)": 8.73}, {"member": "NiF(dmap) (X = F)", "note": "In ωB97M-V, NiF(dmap)⁺ at the neutral's structure is a mixture of spins (⟨S²⟩ is 1.09, against 0.75 for a pure doublet), and no energy is corrected for that. In B2GP-PLYP-D3(BJ), NiF(dmap)⁺ at the neutral's structure slid away from the electronic state that it started in.", "ωB97M-V": 8.97, "PBE0-D3(BJ)": 8.67, "r²SCAN-D4": 8.09, "B2GP-PLYP-D3(BJ)": 9.37}, {"member": "Ni(OH)(dmap) (X = OH, hydroxo)", "note": "In ωB97M-V, Ni(OH)(dmap)⁺ at the neutral's structure is a mixture of spins (⟨S²⟩ is 1.08, against 0.75 for a pure doublet), and no energy is corrected for that. In B2GP-PLYP-D3(BJ), Ni(OH)(dmap)⁺ at the neutral's structure slid away from the electronic state that it started in.", "ωB97M-V": 8.62, "PBE0-D3(BJ)": 8.31, "r²SCAN-D4": 7.76, "B2GP-PLYP-D3(BJ)": 8.99}, {"member": "Ni(dmap)2 (X = dmap, 1-dimethylamino-2-propoxo)", "note": "In the reference determinant of B2GP-PLYP-D3(BJ), Ni(dmap)2⁺ at the neutral's structure is a mixture of spins (⟨S²⟩ is 1.03, against 0.75 for a pure doublet), which makes B2GP-PLYP-D3(BJ) less sure.", "ωB97M-V": 6.66, "PBE0-D3(BJ)": 6.3, "r²SCAN-D4": 5.86, "B2GP-PLYP-D3(BJ)": 6.62}], "agreement": {"margin": 0.05, "all methods": {"on_each_member's_sign": {"agree": 4, "disagree": 0}, "on_each_pair's_order": {"agree": 5, "disagree": 1}}, "PBE0-D3(BJ) against ωB97M-V": {"on_each_member's_sign": {"agree": 4, "disagree": 0}, "on_each_pair's_order": {"agree": 5, "disagree": 0, "too_close_to_tell": 1}, "mean_difference": -0.307, "mean_absolute_difference_as_percent_of_the_mean_size": 3.8, "mean_absolute_difference_in_changes_between_members_as_percent_of_their_mean_size": 4.4}, "r²SCAN-D4 against ωB97M-V": {"on_each_member's_sign": {"agree": 4, "disagree": 0}, "on_each_pair's_order": {"agree": 5, "disagree": 1}, "mean_difference": -0.81, "mean_absolute_difference_as_percent_of_the_mean_size": 9.9, "mean_absolute_difference_in_changes_between_members_as_percent_of_their_mean_size": 8.5}, "B2GP-PLYP-D3(BJ) against ωB97M-V": {"on_each_member's_sign": {"agree": 4, "disagree": 0}, "on_each_pair's_order": {"agree": 6, "disagree": 0}, "mean_difference": 0.235, "mean_absolute_difference_as_percent_of_the_mean_size": 3.1, "mean_absolute_difference_in_changes_between_members_as_percent_of_their_mean_size": 21.1}}}, {"quantity": "the adiabatic ionisation energy, in eV", "methods_and_checks": ["Single points in PySCF, in a triple-zeta basis with diffuse functions (quadruple zeta for CCSD(T)), on ωB97X-D3(BJ) structures, with a shared spin–orbit shift and, unless the value is vertical, zero-point energy. A member may never have been made. Each ion has the lowest form that any start reached. Other isomers weren't searched for, and may lie lower. The check that follows covers only the members that are marked as within it. On 23 measured adiabatic ionisation energies of transition metals' compounds (small oxides, carbonyls, Cp compounds and three monofluorides), ωB97M-V is off by a mean of 0.22 eV (2.9%), which passes the limit of 5% that was set beforehand, as do its trends."], "members": [{"member": "NiH(dmap) (X = H)", "note": "In ωB97M-V the form found of NiH(dmap)⁺ lies 0.10 eV above NiH and dmap⁺ (rearranged), so it's at best metastable, and a loose complex of those would be lower. In the reference determinant of B2GP-PLYP-D3(BJ), NiH(dmap)⁺ is a mixture of spins (⟨S²⟩ is 1.24, against 0.75 for a pure doublet), which makes B2GP-PLYP-D3(BJ) less sure.", "ωB97M-V": 8.01, "PBE0-D3(BJ)": 7.85, "r²SCAN-D4": 7.42, "B2GP-PLYP-D3(BJ)": 8.21}, {"member": "NiF(dmap) (X = F)", "note": "In the reference determinant of B2GP-PLYP-D3(BJ), NiF(dmap)⁺ is a mixture of spins (⟨S²⟩ is 1.41, against 0.75 for a pure doublet), which makes B2GP-PLYP-D3(BJ) less sure.", "ωB97M-V": 8.46, "PBE0-D3(BJ)": 8.25, "r²SCAN-D4": 7.7, "B2GP-PLYP-D3(BJ)": 8.91}, {"member": "Ni(OH)(dmap) (X = OH, hydroxo)", "note": "In the reference determinant of B2GP-PLYP-D3(BJ), Ni(OH)(dmap)⁺ is a mixture of spins (⟨S²⟩ is 1.30, against 0.75 for a pure doublet), which makes B2GP-PLYP-D3(BJ) less sure.", "ωB97M-V": 8.12, "PBE0-D3(BJ)": 7.88, "r²SCAN-D4": 7.36, "B2GP-PLYP-D3(BJ)": 8.39}, {"member": "Ni(dmap)2 (X = dmap, 1-dimethylamino-2-propoxo)", "ωB97M-V": 6.4, "PBE0-D3(BJ)": 6.07, "r²SCAN-D4": 5.67, "B2GP-PLYP-D3(BJ)": 6.24}], "agreement": {"margin": 0.05, "all methods": {"on_each_member's_sign": {"agree": 4, "disagree": 0}, "on_each_pair's_order": {"agree": 5, "disagree": 1}}, "PBE0-D3(BJ) against ωB97M-V": {"on_each_member's_sign": {"agree": 4, "disagree": 0}, "on_each_pair's_order": {"agree": 5, "disagree": 0, "too_close_to_tell": 1}, "mean_difference": -0.235, "mean_absolute_difference_as_percent_of_the_mean_size": 3.0, "mean_absolute_difference_in_changes_between_members_as_percent_of_their_mean_size": 8.6}, "r²SCAN-D4 against ωB97M-V": {"on_each_member's_sign": {"agree": 4, "disagree": 0}, "on_each_pair's_order": {"agree": 5, "disagree": 1}, "mean_difference": -0.71, "mean_absolute_difference_as_percent_of_the_mean_size": 9.2, "mean_absolute_difference_in_changes_between_members_as_percent_of_their_mean_size": 8.6}, "B2GP-PLYP-D3(BJ) against ωB97M-V": {"on_each_member's_sign": {"agree": 4, "disagree": 0}, "on_each_pair's_order": {"agree": 6, "disagree": 0}, "mean_difference": 0.19, "mean_absolute_difference_as_percent_of_the_mean_size": 3.5, "mean_absolute_difference_in_changes_between_members_as_percent_of_their_mean_size": 30.2}}}, {"quantity": "the adiabatic electron affinity, in eV", "methods_and_checks": ["Single points in PySCF, in a triple-zeta basis with diffuse functions (quadruple zeta for CCSD(T)), on ωB97X-D3(BJ) structures, with a shared spin–orbit shift and, unless the value is vertical, zero-point energy. A member may never have been made. Each ion has the lowest form that any start reached. Other isomers weren't searched for, and may lie lower. The check that follows covers only the members that are marked as within it. On 36 measured adiabatic electron affinities of transition metals' compounds (mostly oxides and carbonyls, with only two halides), ωB97M-V is off by a mean of 0.20 eV (9.8%), which passes the limit of 12% that was set beforehand, as do its trends."], "members": [{"member": "NiH(dmap) (X = H)", "ωB97M-V": 0.86, "PBE0-D3(BJ)": 0.77, "r²SCAN-D4": 0.77, "B2GP-PLYP-D3(BJ)": 1.34}, {"member": "NiF(dmap) (X = F)", "note": "In the reference determinant of B2GP-PLYP-D3(BJ), NiF(dmap)⁻ is a mixture of spins (⟨S²⟩ is 1.42, against 0.75 for a pure doublet), which makes B2GP-PLYP-D3(BJ) less sure. In B2GP-PLYP-D3(BJ), NiF(dmap)⁻ slid away from the electronic state that it started in.", "ωB97M-V": 0.81, "PBE0-D3(BJ)": 0.68, "r²SCAN-D4": 0.67, "B2GP-PLYP-D3(BJ)": 0.28}, {"member": "Ni(OH)(dmap) (X = OH, hydroxo)", "note": "In the reference determinant of B2GP-PLYP-D3(BJ), Ni(OH)(dmap)⁻ is a mixture of spins (⟨S²⟩ is 1.51, against 0.75 for a pure doublet), which makes B2GP-PLYP-D3(BJ) less sure. In B2GP-PLYP-D3(BJ), Ni(OH)(dmap)⁻ slid away from the electronic state that it started in.", "ωB97M-V": 0.59, "PBE0-D3(BJ)": 0.47, "r²SCAN-D4": 0.45, "B2GP-PLYP-D3(BJ)": -0.08}, {"member": "Ni(dmap)2 (X = dmap, 1-dimethylamino-2-propoxo)", "ωB97M-V": 0.16, "PBE0-D3(BJ)": 0.17, "r²SCAN-D4": 0.04, "B2GP-PLYP-D3(BJ)": 0.52}], "agreement": {"margin": 0.05, "all methods": {"on_each_member's_sign": {"agree": 2, "disagree": 1, "too_close_to_tell": 1}, "on_each_pair's_order": {"agree": 3, "disagree": 2, "too_close_to_tell": 1}}, "PBE0-D3(BJ) against ωB97M-V": {"on_each_member's_sign": {"agree": 4, "disagree": 0}, "on_each_pair's_order": {"agree": 5, "disagree": 0, "too_close_to_tell": 1}, "mean_difference": -0.0825, "mean_absolute_difference_as_percent_of_the_mean_size": 14.5, "mean_absolute_difference_in_changes_between_members_as_percent_of_their_mean_size": 19.4}, "r²SCAN-D4 against ωB97M-V": {"on_each_member's_sign": {"agree": 3, "disagree": 0, "too_close_to_tell": 1}, "on_each_pair's_order": {"agree": 5, "disagree": 0, "too_close_to_tell": 1}, "mean_difference": -0.122, "mean_absolute_difference_as_percent_of_the_mean_size": 20.2, "mean_absolute_difference_in_changes_between_members_as_percent_of_their_mean_size": 7.3}, "B2GP-PLYP-D3(BJ) against ωB97M-V": {"on_each_member's_sign": {"agree": 3, "disagree": 1}, "on_each_pair's_order": {"agree": 3, "disagree": 2, "too_close_to_tell": 1}, "mean_difference": -0.09, "mean_absolute_difference_as_percent_of_the_mean_size": 84.3, "mean_absolute_difference_in_changes_between_members_as_percent_of_their_mean_size": 187.1}}}, {"quantity": "the peak of the total cross section for ionisation by electrons, in Å²", "methods_and_checks": ["The binary-encounter-Bethe (BEB) model, on PySCF's Hartree–Fock orbitals with its threshold moved to DFT's ionisation energy, or on G₀W₀'s levels from ωB97X-D3(BJ). Both have core potentials beyond Ne. On 1 measured peak cross section of a transition metal's compound, BEB on Hartree–Fock's levels is off by 0.30 Å² (2.0%), but that is too few to judge."], "members": [{"member": "NiH(dmap) (X = H)", "BEB on Hartree–Fock's levels": 18.5, "BEB on G₀W₀'s levels": 21.5}, {"member": "NiF(dmap) (X = F)", "BEB on Hartree–Fock's levels": 18.4, "BEB on G₀W₀'s levels": 21.7}, {"member": "Ni(OH)(dmap) (X = OH, hydroxo)", "BEB on Hartree–Fock's levels": 19.7, "BEB on G₀W₀'s levels": 23.5}, {"member": "Ni(dmap)2 (X = dmap, 1-dimethylamino-2-propoxo)", "BEB on Hartree–Fock's levels": 34.6, "BEB on G₀W₀'s levels": 42.6}], "agreement": {"BEB on G₀W₀'s levels against BEB on Hartree–Fock's levels": {"on_each_member's_sign": {"agree": 4, "disagree": 0}, "on_each_pair's_order": {"agree": 5, "disagree": 1}, "mean_difference": 4.53, "mean_absolute_difference_as_percent_of_the_mean_size": 19.8, "mean_absolute_difference_in_changes_between_members_as_percent_of_their_mean_size": 31.1}}}, {"quantity": "the mean static electronic polarisability, in Å³", "methods_and_checks": ["ωB97M-V without its VV10 term, in PySCF, with all electrons in x2c-TZVPPall and diffuse functions. The polarisability is the electronic part alone, from the dipole in small static fields. The check that follows covers only the members that are marked as within it. On 16 measured polarisabilities (of hydrides, halides, three metallocenes and OsO4), ωB97M-V is off by a mean of 0.31 Å³ (3.6%), which passes the limit of 6% that was set beforehand, as do its trends."], "members": [{"member": "NiH(dmap) (X = H)", "ωB97M-V": 15.4}, {"member": "NiF(dmap) (X = F)", "ωB97M-V": 14.5}, {"member": "Ni(OH)(dmap) (X = OH, hydroxo)", "ωB97M-V": 15.5}, {"member": "Ni(dmap)2 (X = dmap, 1-dimethylamino-2-propoxo)", "ωB97M-V": 25.8}]}]}